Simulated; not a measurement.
{"formula": "Y5Al", "space_group": "P4/mmm", "property": "surface energy and work function", "of": {"face": "(1 0 1)", "termination": "Y, with Y at 0.19 Å and YAl at 1.30 Å beneath it as cut"}, "method": {"name": "r²SCAN on a slab", "program": "dft", "known_error": "In our r²SCAN tests on four faces of Fe and Ni, work functions were 0.25 to 1.0 eV too low, and Fe's mean surface energy matched measurement; other magnets' are untested."}, "notes": ["The slab was started in the crystal's magnetic order, and no other was tried at the face.", "The surface stress is rough: in our test on one face of a metal, it went from 0.8 to 1.9 N/m with the mesh and the thickness.", "The moments are sizes, for each element's outermost atoms, however deep those lie. Each is within a sphere whose radius is about 0.4 of its atom's shortest bond, so a change in that bond at the face changes the value by that alone.", "The cut breaks 27.4 Y–Y (3.54 to 3.69 Å) and 7.8 Y–Al (3.17 Å) bonds per nm², for the two new faces together.", "The slab is bare and stoichiometric. A learned potential (PET-OMat) chose its cut and starting positions, from which r²SCAN relaxed it. A reconstruction may have been missed, and no other thickness was tried.", "The remaining notes are on the crystal's structure and ground state.", "r²SCAN can give a metal moments that are too large, or that the real one lacks, and can choose the wrong order."], "caution": "Some of these results are doubtful; see the notes after them.", "values": {"surface_energy_J_per_m2": 1.17, "work_function_eV": 2.98, "tensile_surface_stress_averaged_over_directions_N_per_m": 0.9, "outer_atoms_move_out_from_slab_middle_A": {"Y": -0.21}, "moment_within_spheres_of_topmost_atoms_μB": {"Y": 0.02}, "their_moment_within_spheres_in_the_crystal_μB": {"Y": 0.27}}, "structure": {"cell": {"a": 3.691, "c": 13.343}, "sites": [["Y", "1a", 0, 0, 0], ["Y", "2g", 0, 0, 0.3657], ["Y", "2h", 0.5, 0.5, 0.1863], ["Al", "1d", 0.5, 0.5, 0.5]], "relaxed_in": "r²SCAN", "starting_structure": "a calculated one from the Alexandria database", "slab": {"atoms": 48, "thickness_A": 14.2, "surface_cell": {"a": 3.69, "b": 27.69, "gamma": 90.0}}}, "ground_state": {"method": "r²SCAN", "program": "dft", "energy_above_hull_meV_per_atom": 49, "magnetic_order": "antiferromagnetic"}, "notes_on_the_results": {"notes": ["The final run, on a finer mesh than the relaxation's, leaves forces of up to 0.19 eV/Å, so the moves are rough.", "Another cut of this face gives 1.14 J/m², as the mean of its two sides.", "Another cut of this face gives 1.1 J/m², as the mean of its two sides."]}, "run_times": {"this_property": ["The learned potential PET-OMat, first guess at the structure, which DFT may not use (12 atoms): 10 s on 4 vCPUs (AMD EPYC).", "The learned potential PET-OMat, screening and relaxations of candidate slabs, 4 runs: from 34 s (at most 144 atoms, 1 face) to 4.3 min (at most 96 atoms, 13 faces) on 16 vCPUs, summing to 7.3 min.", "r²SCAN relaxation in a fixed cell, 9 runs (spin-polarised, cell with vacuum): from 47 s (12 atoms, 100 k-points, 4 steps) to 18 min (36 atoms, 20 k-points, 5 steps) on 16 vCPUs, summing to 64 min.", "r²SCAN single point, 10 runs (spin-polarised): from 27 s (12 atoms, 675 k-points) to 9.1 min (48 atoms, 30 k-points, cell with vacuum) on 16 vCPUs, summing to 46 min.", "Together these used 31 vCPU-hours.", "These runs were for 7 cuts of its faces together."]}}